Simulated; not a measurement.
{"formula": "Ta6CrRu3", "space_group": "P2_1/m", "property": "electric field gradients and quadrupole couplings", "method": {"name": "r²SCAN", "program": "dft", "known_error": "In our tests on 74 crystals, 83 quadrupole couplings of various elements lay typically 10% from the measured ones, and within 25% four times in five, though small ones can be far off."}, "notes": ["The gradients are for atoms at rest. Vzz is the tensor's principal value of largest size. A coupling is the size of eQVzz/h, for the isotope's tabulated quadrupole moment Q (Stone, IAEA, INDC(NDS)-0833, 2021). A site's number counts its element's sites in the structure's order.", "Spin–orbit coupling is left out, which can move the gradients at and beside Ta. In our tests it moved some heavy elements' by next to nothing, and Bi's in Bi₂Se₃ by over half.", "The remaining notes are on the crystal's structure and ground state.", "r²SCAN puts the magnetic metals Cr, Fe and Co too low in energy beside many of their compounds, so one that has been made can seem unstable, most of all where that element is among its competing phases."], "structure": {"cell": {"a": 7.769, "b": 4.464, "c": 9.501, "beta": 105.58}, "sites": [["Ta", "2e", 0.0481, 0.25, 0.3985], ["Ta", "2e", 0.26, 0.25, 0.9998], ["Ta", "2e", 0.349, 0.25, 0.301], ["Ta", "2e", 0.448, 0.25, 0.6046], ["Ta", "2e", 0.645, 0.25, 0.1925], ["Ta", "2e", 0.8481, 0.25, 0.8042], ["Cr", "2e", 0.5479, 0.25, 0.9005], ["Ru", "2e", 0.1467, 0.25, 0.7011], ["Ru", "2e", 0.7574, 0.25, 0.4968], ["Ru", "2e", 0.9478, 0.25, 0.0991]], "relaxed_in": "r²SCAN", "starting_structure": "a calculated one from the Alexandria database"}, "values": {"sites": {"Ta1": {"Vzz_1e21_V_per_m2": 1.95, "asymmetry": 0.52, "isotope": "181Ta", "quadrupole_coupling_size_MHz": 149, "highest_NQR_line_MHz": 31.1}, "Ta2": {"Vzz_1e21_V_per_m2": 1.65, "asymmetry": 0.3, "isotope": "181Ta", "quadrupole_coupling_size_MHz": 127, "highest_NQR_line_MHz": 26.9}, "Ta3": {"Vzz_1e21_V_per_m2": 6.87, "asymmetry": 0.47, "isotope": "181Ta", "quadrupole_coupling_size_MHz": 526, "highest_NQR_line_MHz": 110}, "Ta4": {"Vzz_1e21_V_per_m2": 2.57, "asymmetry": 0.46, "isotope": "181Ta", "quadrupole_coupling_size_MHz": 197, "highest_NQR_line_MHz": 41.2}, "Ta5": {"Vzz_1e21_V_per_m2": -1.78, "asymmetry": 0.58, "isotope": "181Ta", "quadrupole_coupling_size_MHz": 136, "highest_NQR_line_MHz": 28.2}, "Ta6": {"Vzz_1e21_V_per_m2": 1.39, "asymmetry": 0.61, "isotope": "181Ta", "quadrupole_coupling_size_MHz": 106, "highest_NQR_line_MHz": 21.9}, "Cr": {"Vzz_1e21_V_per_m2": 3.29, "asymmetry": 0.37, "Vzz_axis": "at 60° to its shortest bond (to Ta)", "isotope": "53Cr", "quadrupole_coupling_size_MHz": 11.9, "highest_NQR_line_MHz": 6.1}, "Ru1": {"Vzz_1e21_V_per_m2": -1.95, "asymmetry": 0.22, "isotope": "101Ru", "quadrupole_coupling_size_MHz": 21.7, "highest_NQR_line_MHz": 6.45}, "Ru2": {"Vzz_1e21_V_per_m2": -1.27, "asymmetry": 0.07, "isotope": "101Ru", "quadrupole_coupling_size_MHz": 14.1, "highest_NQR_line_MHz": 4.24}, "Ru3": {"Vzz_1e21_V_per_m2": -5.66, "asymmetry": 0.05, "isotope": "101Ru", "quadrupole_coupling_size_MHz": 62.9, "highest_NQR_line_MHz": 18.9}}}, "ground_state": {"method": "r²SCAN", "program": "dft", "energy_above_hull_meV_per_atom": 27, "magnetic_order": "none"}, "notes_on_the_results": {"notes": ["By Löwdin's projections, Cr's d orbitals hold 5.29 electrons, and dxy + dx²−y² − (dxz + dyz)/2 − dz² is −0.01, with z along the axis of Vzz. These counts move charge from anions to cations, so they compare only between sites with like neighbours, and to about 0.03 electron. A positive imbalance makes Vzz more positive, but uneven p orbitals, which aren't counted, often outweigh it.", "At Ta1, Ta2, Ta3, Ta4, Ta5, Ta6, Ru1, Ru2 and Ru3, a coarser mesh of k-points may change the gradient by up to a quarter, or by 0.04 × 10²¹ V/m² where it is small."]}, "run_times": {"this_property": ["r²SCAN single point with electric field gradients, 2 runs (20 atoms): 32 s (280 k-points) and 64 s (576 k-points) on 16 vCPUs (Intel Xeon).", "r²SCAN single point (20 atoms, 280 k-points): 80 s on 16 vCPUs (Intel Xeon).", "Together these used 47 vCPU-minutes."]}}